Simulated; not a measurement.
{"formula": "Bi2Fe4O9", "space_group": "Pbam", "property": "relaxed structure and ground state", "method": {"name": "revPBE+D3", "program": "dft", "in_general": "The crystal is relaxed with density functional theory in a plane-wave PAW code, using revPBE+D3, with spin. That is revPBE, a GGA functional, with the D3(BJ) correction for dispersion forces. DFT starts from a learned potential's guess (PET-MAD or PET-OMat) where that lies near the starting structure, and from the starting structure too where the guess goes far. A few collinear magnetic orders are tried wherever a moment survives, and the relaxation keeps the starting symmetry unless such an order lowers it. All this is at 0 K, for perfectly ordered crystals, without zero-point energy, spin–orbit coupling or a Hubbard U.", "caveats": ["Spin–orbit coupling, which is left out, may narrow or close this gap. In our tests on 266 insulators with bismuth, pooled over methods from PBE and r²SCAN to hybrids and G₀W₀, it took 0.45 eV off the gap in the median, and up to 1.7."]}, "caution": "Some of these results are doubtful; see the notes after them.", "values": {"volume_Å3_per_atom": 13.55, "density_g_per_cm3": 6.41, "formation_energy_eV_per_atom": -1.236, "band_gap_eV": 0.72, "least_direct_gap_eV": 0.74, "magnetic_order": "antiferromagnetic", "net_spin_moment_μB_per_formula_unit": 0.0, "largest_atomic_spin_moment_μB": 3.56}, "structure": {"cell": {"a": 7.935, "b": 8.51, "c": 6.022}, "sites": [["Bi", "4g", 0.1754, 0.3236, 0], ["Fe", "4e", 0, 0, 0.2611], ["Fe", "4h", 0.1462, 0.6619, 0.5], ["O", "2d", 0, 0.5, 0.5], ["O", "4g", 0.1551, 0.0661, 0], ["O", "4h", 0.1381, 0.0904, 0.5], ["O", "8i", 0.1258, 0.7921, 0.2425]], "relaxed_in": "revPBE+D3", "starting_structure": "a measured one from the Crystallography Open Database", "before_relaxation": {"space_group": "Pbam", "cell": {"a": 7.905, "b": 8.428, "c": 6.005}, "sites": [["Bi", "4g", 0.1761, 0.3285, 0], ["Fe", "4e", 0, 0, 0.257], ["Fe", "4h", 0.149, 0.666, 0.5], ["O", "2d", 0, 0.5, 0.5], ["O", "4g", 0.143, 0.085, 0], ["O", "4h", 0.137, 0.082, 0.5], ["O", "8i", 0.127, 0.802, 0.243]]}}, "measured": ["Measured at an unlisted temperature: a = 7.905 Å, b = 8.428 Å and c = 6.005 Å (Niizeki and Wachi, Zeitschrift für Kristallographie 127, 173, 1968; COD 9008148). The relaxed volume is 1.6% larger. In the measured cell, the relaxed fractional coordinates put every atom within 0.19 Å of its measured place."], "notes_on_the_results": {"notes": ["Relaxed Bi₂Fe₄O₉: space group Pbam, 30 atoms in the primitive cell, 13.55 Å³ per atom, 6.41 g/cm³", "Neighbours: Bi has 6 O (3 at 2.17 to 2.20, 1 at 2.46 and 2 at 2.97 Å). Fe1 has 6 O (2 at 1.96, 2 at 2.03 and 2 at 2.07 Å) [FeO₆ octahedron, angles 81 to 97°]. Fe2 has 4 O (1 at 1.80, 1 at 1.82 and 2 at 1.91 Å) [FeO₄ tetrahedron, angles 106 to 113°]. O1 has 2 Fe at 1.80 Å (180° apart). O2 has 2 Fe at 2.07 Å and 2 Bi at 2.20 and 2.46 Å. O3 has 3 Fe (1 at 1.82 and 2 at 1.96 Å). O4 has 2 Fe at 1.91 and 2.03 Å and 2 Bi at 2.17 and 2.97 Å. The shortest Fe–Fe distance is 2.88 Å and Bi–Fe 3.37 Å.", "DFT ends in this structure both from the starting structure and from a learned potential's guess.", "Formation energy: −1.236 eV per atom, from rhombohedral Bi (space group R-3m), ferromagnetic bcc Fe (space group Im-3m) and O₂ molecules.", "D3's coefficients for Fe aren't steady in this crystal. As its lengths go from 85% to 102%, their change moves D3's energy by 74 meV per atom, by the program s-dftd3. In our tests of HSE06+D3, crystals in which it moved by over 8 meV per atom typically came out 2% larger in volume than in r²SCAN+rVV10, and others 3% smaller. So this cell and its energy may be false.", "Magnetism: antiferromagnetic, with no net moment. Spins are parallel out to 2.88 Å, and opposed in all of the Fe1–Fe1 pairs at 3.14 Å and in half of the Fe1–Fe2 pairs at 3.42 Å. The pairs that O bridges at over 140° are Fe–O–Fe at 3.60 Å (180°), all opposed. The moments within atomic spheres, whose radii are about 0.4 of each atom's shortest bond and so grow with it, are Fe1 ±3.56; Fe2 ±3.26 and ±3.15; O3 ±0.05; O4 ±0.17 and 0.00 μB.", "This is the lowest state found from 47 collinear starts. On the structure to which parallel spins first relaxed, rougher runs with fewer k-points give the states these energies in meV per Fe, by the share of pairs that are opposed: this order (none of Fe1–Fe1 at 2.96 Å, all at 3.11 Å, half of Fe1–Fe2 at 3.40 Å, all of Fe2–Fe2 at 3.71 Å and half at 4.26 Å), −398; none of Fe1–Fe1 at 2.96 Å, all at 3.11 Å, all of Fe1–Fe2 at 3.40 Å, none of Fe2–Fe2 at 3.71 Å and none at 4.26 Å, −356; none of Fe1–Fe1 at 2.96 Å, none at 3.11 Å, all of Fe1–Fe2 at 3.40 Å, none of Fe2–Fe2 at 3.71 Å and none at 4.26 Å, −341; parallel, 0. With each relaxed and with the full k-points, this state lies 433 meV per Fe below parallel spins. The list leaves out further states, from −325 up. In the list, the state at 0 is a metal.", "Parallel spins gain 9.3 meV per Fe in another structure, to which an opposed order led, and the comparison allows for that.", "This order shifts atoms by up to 0.04 Å, which is averaged out in the structure above. Before that averaging, Fe1 has 6 O at 1.96 to 2.09 Å.", "Band gap (revPBE+D3): 0.72 eV, indirect. The least direct gap is 0.74 eV. That is in the zone of the magnetic cell, which is twice as large as the crystal's primitive cell and folds its bands. Spin–orbit coupling, which is left out, may narrow or close this gap. In our tests on 266 insulators with bismuth, pooled over methods from PBE and r²SCAN to hybrids and G₀W₀, it took 0.45 eV off the gap in the median, and up to 1.7."], "on_the_method": {"caveats": ["D3's coefficients for Fe aren't steady in this crystal. As its lengths go from 85% to 102%, their change moves D3's energy by 74 meV per atom, by the program s-dftd3. In our tests of HSE06+D3, crystals in which it moved by over 8 meV per atom typically came out 2% larger in volume than in r²SCAN+rVV10, and others 3% smaller. So this cell and its energy may be false.", "D3's coefficients change steeply with this crystal's size, which may have given it a false cell, energy, modulus or magnetic order."]}}, "run_times": {"this_calculation": ["The learned potential PET-OMat, first guess at the structure, which DFT may not use (30 atoms): 10 s on 4 vCPUs (AMD EPYC).", "revPBE+D3 single point, 30 runs (30 atoms): from 17 s (48 k-points, light settings) to 95 s (48 k-points, spin-polarised, light settings) on 4 vCPUs, summing to 21 min.", "revPBE+D3 single point, 101 runs (spin-polarised): from 7 s to 3.6 min (both of those: 30 atoms, 48 k-points, light settings) on 16 vCPUs, summing to 40 min.", "revPBE+D3 relaxation, 19 runs (spin-polarised): from 27 s (30 atoms, 48 k-points, 8 steps) to 5.3 min (60 atoms, 64 k-points, 10 steps) on 16 vCPUs, summing to 27 min.", "revPBE+D3 single point (30 atoms, 48 k-points, spin-polarised, light settings): 4.3 min on 16 vCPUs (AMD EPYC).", "revPBE+D3 single point with band energies, 2 runs (60 atoms, 54 k-points, spin-polarised): 1.7 min (bands at 18 k-points) and 3.6 min (bands at 53 k-points) on 16 vCPUs (AMD EPYC).", "s-dftd3, D3 dispersion energies at several volumes (30 atoms): 1 s on 4 vCPUs (AMD EPYC).", "Together these used 22 vCPU-hours."]}}